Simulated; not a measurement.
{"material": "Fm-3m HfN(100) on P6₃/mmc Tb(0001)", "family": "joints between two conductors", "design": {"substrate": "Tb", "film": "HfN", "fit": 1}, "method": "One abrupt interface between two stoichiometric slabs in vacuum, at 0 K, with the film strained to the substrate. Indices are on the axes of each space group's standard setting. Each crystal was relaxed beforehand in r²SCAN+rVV10 in VASP. The learned potential PET-MAD ranked its faces and endings, and with D3 chose the arrangement, and but for magnetic metals and some other magnets set the film's thinning and inner displacements and each slab's far face, which DFT holds as they are. r²SCAN+rVV10 in our DFT code (PAW, 480 eV, dipole correction) relaxed up to 6 Å on each side of the interface, and the same atoms of each slab alone, for up to three pairs of endings. The values are those of the pair with the highest work of separation less the cost of its two cuts, which is the potential's less what the bare slabs gain in DFT.", "check_against_measurements": {"summary": "The works were compared with published values for 30 pairs. The 6 pairs of solid elements, whose values rest on estimated surface energies, were 0.27 J/m² off (root mean square), but the 24 of a metal on a carbide, nitride or boride, mostly measured as liquid drops and then raised by 28% (the median by which the solid metals' calculated surface energies exceed their liquids' measured surface tensions), were 1.3 J/m² too high on average, and their differences hardly beat predicting none (1.15 against 1.26 J/m²). The work functions of 41 faces, nearly all of elements, were 0.31 eV off, and 0.11 eV too low on average. Works between other compounds, and the distance, are unchecked. About a fifth of the library was added after this comparison: most of its magnets, ordered alloys and semimetals, every crystal of over 24 atoms, and those with Pr, Nd or a noble gas.", "properties": {"work of separation": {"bar": "missed, with an error in a change of 1.18 J/m², against a bar of 0.45 and 1.44 for predicting no change", "least_change_taken_as_resolved": "1.45 J/m²"}, "contact potential": {"bar": "missed, with an error in a change of 0.41 eV, against a bar of 0.30 and 0.82 for predicting no change", "least_change_taken_as_resolved": "0.45 eV"}}}, "known_limit": "Where our DFT code holds a lanthanide's 4f shell in the core, it uses pslibrary's PAW files with an added f projector. That projector was set by agreement with VASP, so a repeat in VASP isn't wholly independent.", "warnings": ["The 4f electrons of Tb are held in the core, as for a trivalent atom, by pslibrary's PAW files with an added f projector that was set by agreement with VASP.", "Nothing tests how far the two crystals would react in time, or whether this interface could be grown. Other faces, endings or oxygen contents can give very different values."], "substrate": {"formula": "Tb", "space_group": "P6_3/mmc", "lattice_lengths_A": [3.636, 3.636, 5.632], "face": "(0001)", "cells_in_the_ending": 1, "outer_planes_before_relaxing": "Tb, Tb at 2.8 Å", "bare_work_function_eV": 3.35}, "film": {"formula": "HfN", "space_group": "Fm-3m", "lattice_lengths_A": [4.514, 4.514, 4.514], "face": "(100)", "cells_in_the_ending": 1, "outer_planes_before_relaxing": "HfN, HfN at 2.3 Å", "on_the_relaxed_bare_face": "each element's outermost atom lies at a depth of 0.0 Å for N and 0.2 Å for Hf", "note": "The lattice lengths are the unstrained crystal's, and the bare levels the strained film's.", "bare_work_function_eV": 2.19}, "fit": "8 cells of HfN(100) on 7 of Tb(0001), with [01-1] along [1-100], in 80.2 Å² and 131 atoms; the film is strained by −0.3% and −1.4% in the plane and +0.5% along its normal", "values": {"work_of_separation_J_per_m2": 2.45, "shortest_distance_across_A": 2.58, "contact_potential_eV": -1.16}, "standard_errors": {}, "definitions": {"work_of_separation_J_per_m2": "The energy to part the interface into two relaxed slabs, with the film still strained.", "shortest_distance_across_A": "The shortest distance between an atom of the substrate and one of the film.", "contact_potential_eV": "The film's work function less the substrate's, on the bare faces that join."}, "search": ["the learned potential PET-MAD, with D3's dispersion, relaxed 32 placings, and has a work of separation of 2.23 J/m² for this one", "Tb ends, before relaxing and in one cell of its face, in Tb, Tb at 2.8 Å", "HfN ends, before relaxing and in one cell of its face, in HfN, HfN at 2.3 Å", "the potential has no spin, and was given Y in place of Tb"], "other_endings": [], "bonding": "shortest distance across 2.58 Å (N–Tb, the film's atom first); contacts within 1.17 times their covalent radii and 0.7 Å of both atoms' shortest: N–Tb 8.7 per nm² at 2.58–2.65 Å, Hf–Tb 12.5 per nm² at 3.24–3.28 Å", "structure": {"cell_A": [[0.0, 6.298, 0.0], [-12.726, -3.149, 0.0], [0.0, 0.0, 40.32]], "symbols": "Tb Tb Tb Tb Tb Tb Tb Tb Tb Tb Tb Tb Tb Tb Tb Tb Tb Tb Tb Tb Tb Tb Tb Tb Tb Tb Tb Tb Tb Tb Tb Tb Tb Tb Tb Hf N Hf N Hf N Hf N Hf N Hf N Hf N Hf N Hf N Hf N Hf N Hf N Hf N Hf N Hf N Hf N Hf N Hf N Hf N Hf N Hf N Hf N Hf N Hf N Hf N Hf N Hf N Hf N Hf N Hf N Hf N Hf N Hf N Hf N Hf N Hf N Hf N Hf N Hf N Hf N Hf N Hf N Hf N Hf N Hf N Hf N Hf N Hf N", "substrate_atoms": 35, "positions_from_the_learned_potential_A": [[-9.09, 1.04, 7.45], [-10.91, 2.1, 10.18], [-9.09, 1.05, 13.04], [-11.0, 2.14, 15.85], [-9.82, 0.85, 18.91], [-5.45, 1.04, 7.45], [-7.27, 2.1, 10.18], [-5.45, 1.05, 13.04], [-7.37, 2.14, 15.86], [-6.34, 0.85, 18.92], [-7.27, 4.19, 7.45], [-9.09, -1.05, 10.18], [-7.27, 4.2, 13.04], [-8.98, -1.0, 15.86], [-6.92, 4.01, 18.93], [-1.82, 1.04, 7.45], [-3.64, 2.1, 10.18], [-1.82, 1.05, 13.04], [-3.63, 2.01, 16.07], [-0.97, 0.85, 18.92], [-3.64, 4.19, 7.45], [-5.45, -1.05, 10.18], [-3.64, 4.2, 13.04], [-5.43, -1.1, 15.85], [-3.65, 4.12, 18.9], [-10.91, -2.11, 7.45], [-12.73, -1.05, 10.18], [-10.91, -2.1, 13.04], [-12.61, -1.01, 15.88], [-10.22, -2.3, 18.91], [-0.0, 4.19, 7.45], [-1.82, 5.25, 10.18], [0.0, 4.2, 13.04], [-1.83, 5.19, 15.85], [-0.38, 4.01, 18.93], [-10.02, -2.29, 32.66], [-8.42, 2.43, 32.87], [-8.43, 2.43, 30.5], [-10.02, -2.29, 30.52], [-10.02, -2.29, 28.24], [-8.43, 2.43, 28.24], [-8.43, 2.43, 25.98], [-10.02, -2.29, 25.97], [-10.03, -2.29, 23.69], [-8.43, 2.43, 23.68], [-8.41, 2.43, 21.41], [-10.04, -2.29, 21.44], [-10.02, 0.86, 32.66], [-8.42, -0.72, 32.87], [-8.43, -0.72, 30.5], [-10.02, 0.86, 30.52], [-10.02, 0.86, 28.24], [-8.43, -0.72, 28.24], [-8.44, -0.72, 25.98], [-10.02, 0.86, 25.97], [-10.02, 0.86, 23.69], [-8.43, -0.72, 23.68], [-8.41, -0.72, 21.41], [-9.99, 0.85, 21.44], [-0.47, 0.86, 32.66], [-11.61, 2.43, 32.87], [-11.61, 2.43, 30.5], [-0.47, 0.86, 30.52], [-0.48, 0.86, 28.24], [-11.61, 2.43, 28.24], [-11.61, 2.43, 25.98], [-0.47, 0.86, 25.99], [-0.48, 0.86, 23.71], [-11.61, 2.43, 23.68], [-11.62, 2.43, 21.41], [-0.53, 0.86, 21.46], [-0.47, 4.01, 32.66], [-11.61, -0.72, 32.87], [-11.61, -0.72, 30.5], [-0.47, 4.01, 30.52], [-0.48, 4.01, 28.24], [-11.61, -0.72, 28.24], [-11.61, -0.72, 25.98], [-0.47, 4.01, 25.99], [-0.46, 4.01, 23.72], [-11.61, -0.72, 23.68], [-11.63, -0.72, 21.41], [-0.46, 4.0, 21.48], [-3.65, 0.86, 32.66], [-2.06, 5.58, 32.87], [-2.07, 5.58, 30.5], [-3.66, 0.86, 30.52], [-3.66, 0.86, 28.24], [-2.07, 5.58, 28.24], [-2.06, 5.58, 25.99], [-3.66, 0.86, 26.01], [-3.66, 0.86, 23.77], [-2.06, 5.58, 23.72], [-2.07, 5.57, 21.49], [-3.65, 0.86, 21.53], [-3.65, 4.01, 32.66], [-2.06, 2.43, 32.87], [-2.07, 2.43, 30.5], [-3.66, 4.01, 30.52], [-3.66, 4.01, 28.24], [-2.07, 2.43, 28.24], [-2.06, 2.43, 25.99], [-3.66, 4.01, 25.99], [-3.66, 4.01, 23.73], [-2.06, 2.44, 23.71], [-2.08, 2.45, 21.49], [-3.65, 4.01, 21.43], [-6.84, 0.86, 32.66], [-5.24, -0.72, 32.87], [-5.25, -0.72, 30.5], [-6.84, 0.86, 30.52], [-6.84, 0.86, 28.24], [-5.25, -0.72, 28.24], [-5.25, -0.72, 25.99], [-6.84, 0.86, 25.99], [-6.84, 0.86, 23.71], [-5.25, -0.72, 23.72], [-5.24, -0.73, 21.49], [-6.78, 0.86, 21.46], [-6.84, 4.01, 32.66], [-5.24, 2.43, 32.87], [-5.25, 2.43, 30.5], [-6.84, 4.01, 30.52], [-6.84, 4.01, 28.24], [-5.25, 2.43, 28.24], [-5.25, 2.43, 25.99], [-6.84, 4.01, 25.99], [-6.85, 4.01, 23.72], [-5.25, 2.44, 23.71], [-5.23, 2.45, 21.49], [-6.84, 4.01, 21.48]], "relaxed_positions_A": [[-9.09, 1.04, 7.45], [-10.91, 2.1, 10.18], [-9.09, 1.05, 13.04], [-11.02, 2.16, 15.83], [-9.76, 0.87, 18.88], [-5.45, 1.04, 7.45], [-7.27, 2.1, 10.18], [-5.45, 1.05, 13.04], [-7.39, 2.15, 15.8], [-6.34, 0.83, 18.85], [-7.27, 4.19, 7.45], [-9.09, -1.05, 10.18], [-7.27, 4.2, 13.04], [-8.97, -0.98, 15.84], [-6.98, 3.99, 18.88], [-1.82, 1.04, 7.45], [-3.64, 2.1, 10.18], [-1.82, 1.05, 13.04], [-3.63, 2.0, 16.08], [-0.96, 0.83, 18.85], [-3.64, 4.19, 7.45], [-5.45, -1.05, 10.18], [-3.64, 4.2, 13.04], [-5.44, -1.11, 15.8], [-3.65, 4.18, 18.84], [-10.91, -2.11, 7.45], [-12.73, -1.05, 10.18], [-10.91, -2.1, 13.04], [-12.6, -1.0, 15.81], [-10.26, -2.28, 18.88], [-0.0, 4.19, 7.45], [-1.82, 5.25, 10.18], [0.0, 4.2, 13.04], [-1.83, 5.19, 15.8], [-0.32, 3.99, 18.89], [-10.01, -2.28, 32.66], [-8.42, 2.44, 32.87], [-8.43, 2.44, 30.5], [-10.01, -2.29, 30.52], [-10.02, -2.28, 28.24], [-8.43, 2.44, 28.24], [-8.43, 2.44, 25.97], [-10.02, -2.28, 25.98], [-10.02, -2.29, 23.68], [-8.43, 2.44, 23.66], [-8.41, 2.43, 21.39], [-10.05, -2.28, 21.46], [-10.01, 0.86, 32.66], [-8.42, -0.71, 32.87], [-8.43, -0.71, 30.5], [-10.01, 0.86, 30.52], [-10.02, 0.86, 28.24], [-8.43, -0.71, 28.24], [-8.43, -0.71, 25.97], [-10.02, 0.86, 25.98], [-10.02, 0.86, 23.68], [-8.43, -0.71, 23.66], [-8.42, -0.71, 21.39], [-9.99, 0.86, 21.46], [-0.47, 0.86, 32.66], [-11.6, 2.44, 32.87], [-11.61, 2.44, 30.5], [-0.47, 0.86, 30.52], [-0.47, 0.86, 28.24], [-11.61, 2.44, 28.24], [-11.6, 2.44, 25.97], [-0.47, 0.86, 25.99], [-0.47, 0.87, 23.7], [-11.61, 2.44, 23.66], [-11.62, 2.44, 21.39], [-0.53, 0.86, 21.46], [-0.47, 4.01, 32.66], [-11.6, -0.71, 32.87], [-11.61, -0.71, 30.5], [-0.47, 4.01, 30.52], [-0.47, 4.01, 28.24], [-11.61, -0.71, 28.24], [-11.61, -0.71, 25.97], [-0.47, 4.01, 25.99], [-0.46, 4.01, 23.71], [-11.61, -0.71, 23.66], [-11.62, -0.72, 21.39], [-0.46, 4.01, 21.48], [-3.65, 0.86, 32.66], [-2.06, 5.59, 32.87], [-2.06, 5.59, 30.5], [-3.65, 0.86, 30.52], [-3.65, 0.86, 28.24], [-2.06, 5.59, 28.24], [-2.06, 5.59, 25.96], [-3.65, 0.86, 26.02], [-3.65, 0.86, 23.76], [-2.06, 5.59, 23.68], [-2.07, 5.58, 21.47], [-3.65, 0.86, 21.51], [-3.65, 4.01, 32.66], [-2.06, 2.44, 32.87], [-2.06, 2.44, 30.5], [-3.65, 4.01, 30.52], [-3.65, 4.01, 28.24], [-2.06, 2.44, 28.24], [-2.06, 2.44, 25.96], [-3.65, 4.01, 26.0], [-3.65, 4.01, 23.72], [-2.06, 2.44, 23.67], [-2.09, 2.44, 21.45], [-3.65, 4.02, 21.41], [-6.83, 0.86, 32.66], [-5.24, -0.71, 32.87], [-5.24, -0.71, 30.5], [-6.83, 0.86, 30.52], [-6.84, 0.86, 28.24], [-5.25, -0.71, 28.24], [-5.25, -0.71, 25.96], [-6.84, 0.86, 25.99], [-6.84, 0.87, 23.7], [-5.25, -0.71, 23.68], [-5.24, -0.72, 21.47], [-6.78, 0.86, 21.46], [-6.83, 4.01, 32.66], [-5.24, 2.44, 32.87], [-5.24, 2.44, 30.5], [-6.83, 4.01, 30.52], [-6.84, 4.01, 28.24], [-5.25, 2.44, 28.24], [-5.25, 2.44, 25.96], [-6.84, 4.01, 25.99], [-6.85, 4.01, 23.72], [-5.25, 2.44, 23.67], [-5.22, 2.44, 21.45], [-6.84, 4.01, 21.47]], "largest_force_eV_per_A": 0.033}, "run_times": ["structure search with the learned potential PET-MAD and D3 (131 atoms): 176 s on 16 vCPUs (AMD EPYC).", "r²SCAN+rVV10 relaxation of a slab in our DFT code, 3 runs (35 to 131 atoms): 40 to 1,224 s each on 16 vCPUs (Intel Xeon).", "r²SCAN+rVV10 single point of a slab in our DFT code (131 atoms): 666 s on 60 vCPUs (Intel Xeon).", "r²SCAN+rVV10 single point of a slab in our DFT code, 2 runs (35 to 96 atoms): 212 to 417 s each on 16 vCPUs (Intel Xeon)."]}